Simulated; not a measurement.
{"formula": "LiTaO3", "space_group": "R3c", "property": "a dopant's or impurity's charge states, levels and formation energy", "of": {"defect": "Bi on Ta's site"}, "series": ["Guests on Ta's site in LiTaO3 (R3c)", "Bi on Ta's site in different crystals"], "results": {"r²SCAN": {"method": {"name": "r²SCAN supercell at one k-point, searched from several starting structures in PBEsol, corrected for its size, and set against HSE06's band edges, with the energies of the states that are stable or nearly so from a larger supercell of 190 atoms", "program": "VASP 6.6.1 for the supercells and the alignment of the band edges, and our DFT code for the host's permittivities, gap in HSE06 and competing phases, with our own scripts for the search, the relaxations and the size correction", "known_error": "As it's run here, against 16 measured levels of s and p elements on a site (12 in Si or Ge), this method was 0.09 eV off on average, or 7% of the gap (34% at worst), where guessing mid-gap is 31% off. That passed our mark. It gave no value for 2 more. The tests of the method as it's run here weren't blind: the calculation, and our rules for which values count, were refined after results on those cases had been seen, though nothing was fitted to them. Formation energies were checked only for 8 interstitial 3d metals in Si, and were 0.43 eV (16%) from measured ones on average, and mostly too low.", "formation_energies": "They are VASP's, all lowered by 0.04 eV, which is our DFT code's difference from it on single points at a charge of 0, each with its own elements. That is because VASP's PAW files here are lighter. At a charge of −2 the shifted energy still lies about 0.15 eV below our DFT code's."}, "values": {"host_band_gap_in_HSE06_eV": 5.44, "stable_charges": [0, -2], "further_charges_may_be_stable": true, "transition_levels": [{"charges": "0/-2", "above_valence_band_eV": 2.93, "below_conduction_band_eV": 2.51}], "formation_energy_with_fermi_level_at_valence_band_top_eV": {"0": 1.49, "-1": 4.56, "-2": 7.35}, "formation_energy_with_fermi_level_in_mid_gap_eV": 1.49, "growth_for_these_energies": {"favours_the_defect": "most", "chemical_potentials_from_elements_at_0_K_eV": {"Bi": -1.7, "Ta": -8.51}, "in_equilibrium_with": ["O₂ gas at 1000 K and 1 bar", "solid LiBi₄Ta₃O₁₄ (structure by analogy)", "solid Li₃TaO₄ from the Materials Project"]}}, "bader_charges": {"method": "Bader's partition of r²SCAN's density in our DFT code, on VASP's structures and spins, in units of e. They are usually much smaller than formal charges.", "by_the_cell's_charge": {"+2": {"guest": 2.57, "atom_that_it_replaces": 3.05, "nearest_neighbours": [{"element": "O", "count": 5, "mean_charge": -1.22, "in_the_perfect_crystal": -1.32}]}, "0": {"guest": 2.69, "atom_that_it_replaces": 3.05, "nearest_neighbours": [{"element": "O", "count": 6, "mean_charge": -1.26, "in_the_perfect_crystal": -1.32}]}, "−2": {"guest": 2.05, "atom_that_it_replaces": 3.05, "nearest_neighbours": [{"element": "O", "count": 6, "mean_charge": -1.31, "in_the_perfect_crystal": -1.32}]}}}, "second_code": {"method": "Our DFT code repeated the stable states in r²SCAN as single points on VASP's structures and spins, with its own PAW files and its own energies of the elements. It then searched each for a lower electronic state, with the spin free and the atoms held. The structures, the band edges, any change in a larger supercell and any hydrogen-like estimate are taken from the first calculation, so those aren't checked. For a localised carrier only the closed shell at its structure was repeated, since its energy is taken from that.", "levels_above_valence_band": {"(0/−2)": {"VASP_eV": 2.93, "dft_eV": 3.01, "difference_as_percent_of_the_gap": 1.4}}, "formation_energy_from_the_elements_in_mid_gap": {"VASP_eV": 8.33, "dft_eV": 8.29, "difference_as_percent": -0.5}, "search_by_charge": {"+2": "It found no state more than 0.05 eV lower.", "0": "It found no state more than 0.05 eV lower.", "−2": "It found no state more than 0.05 eV lower."}}, "g0w0": {"method": "Our DFT code ran G₀W₀ from r²SCAN, without spin–orbit coupling, on the host's own cell, with a k-mesh of 3×3×3, and on the defect's closed shells, with the supercell's 80 sites and one k-point. A closed shell's quasiparticle gives the level with the atoms held, and our own code corrects that for the cell's size, taking its charge as a point. VASP's energy of the relaxation that follows is added where an electron leaves, and subtracted where one arrives. A level that takes several electrons at once is the mean of its steps. These levels weren't converged in the cell's size or checked against measurements, and a d or f level can depend strongly on the functional from which G₀W₀ starts.", "host's_gap_eV": 5.8, "levels": {"(0/−2)": {"r²SCAN's_level_as_percent_of_HSE06's_gap": 54, "G₀W₀'s_level_above_its_valence_band_eV": 2.97, "as_percent_of_its_gap": 51, "steps": [{"from_charge": 0, "to_charge": -1, "G₀W₀'s_level_with_the_atoms_held_eV": 4.35, "r²SCAN's_relaxation_energy_eV": 1.12, "change_in_a_larger_supercell_eV": -0.03}, {"from_charge": -2, "to_charge": -1, "G₀W₀'s_level_with_the_atoms_held_eV": 1.88, "r²SCAN's_relaxation_energy_eV": 0.87, "change_in_a_larger_supercell_eV": -0.01}]}}}}, "HSE06": {"method": {"name": "HSE06 supercell at one k-point, with the atoms relaxed from where r²SCAN left them after a search in PBEsol, and corrected for its size, with r²SCAN's changes of energy in a larger supercell of 190 atoms", "program": "Our DFT code, after the semilocal runs in VASP 6.6.1, with our own scripts for the search, the relaxations and the size correction", "known_error": "As it's run here, against 18 measured levels of s and p elements on a site (13 in Si or Ge), this method was 0.08 eV off on average, or 9% of the gap (36% at worst), and mostly too high, where guessing mid-gap is 32% off. That passed our mark. The tests of the method as it's run here weren't blind: the calculation, and our rules for which values count, were refined after results on those cases had been seen, though nothing was fitted to them."}, "values": {"host_band_gap_eV": 5.43, "stable_charges": [0, -2], "further_charges_may_be_stable": true, "transition_levels": [{"charges": "0/-2", "above_valence_band_eV": 3.03, "below_conduction_band_eV": 2.4}]}}, "DD-RSH-CAM": {"method": {"name": "DD-RSH-CAM supercell at one k-point, with the atoms relaxed from where r²SCAN left them after a search in PBEsol, and corrected for its size, with r²SCAN's changes of energy in a larger supercell of 190 atoms", "program": "Our DFT code, after the semilocal runs in VASP 6.6.1, with our own scripts for the search, the relaxations and the size correction", "known_error": "As it's run here, against 16 measured levels of s and p elements on a site (13 in Si or Ge), this method was 0.10 eV off on average, or 10% of the gap (42% at worst), and mostly too high, where guessing mid-gap is 31% off. That passed our mark. It gave no value for 2 more. The tests of the method as it's run here weren't blind: the calculation, and our rules for which values count, were refined after results on those cases had been seen, though nothing was fitted to them."}, "values": {"host_band_gap_eV": 6.54, "stable_charges": null, "transition_levels": [{"charges": "+1/0", "above_valence_band_eV": null, "below_conduction_band_eV": null}, {"charges": "0/-2", "above_valence_band_eV": 3.86, "below_conduction_band_eV": 2.68}]}}}, "formation_energy_from_the_elements_in_mid_gap": {"about": "The guest comes from its element at 0 K, and any atom that it replaces returns to its own, so no compound limits their chemical potentials. The Fermi level is in the middle of HSE06's gap, and each method has its own lowest charge there. The elements have r²SCAN's structures and magnetic orders in each method, but for weak moments and moves worth under 0.05 eV, and any change that r²SCAN found in a larger supercell is added in each. Unless it's noted otherwise, the r²SCAN and rev-vdW-DF2 values are VASP's, shifted by our DFT code's difference from it on single points in r²SCAN. The HSE06 value comes from the same code and supercells as its levels, with no dispersion forces. The rev-vdW-DF2 value comes from single points in VASP on r²SCAN's structures and spins, at each charge within 0.5 eV of the lowest in r²SCAN. HSE06's and rev-vdW-DF2's formation energies haven't been checked against measurements. HSE06's value rests on elemental Ta, and a hybrid is poorly suited to a metal with partly filled d bands.", "r²SCAN": {"program": "VASP, shifted towards our DFT code", "charge": 0, "energy_eV": 8.29}, "HSE06": {"program": "our DFT code", "charge": 0, "energy_eV": 8.44, "by_charge_with_fermi_level_at_valence_band_top_eV": {"0": 8.44, "−2": 14.49}}, "rev-vdW-DF2": {"program": "VASP, shifted towards our DFT code", "charge": 0, "energy_eV": 7.95}, "agreement": {"on_the_sign": "they agree", "spread_eV": 0.49, "spread_as_percent_of_the_mean_size": 6}}, "explaining_quantities": {"about": "These are for the first supercell, and the charges that came out stable, except those whose energy is only an estimate. Each functional relaxes from the last one's structure, and stops once it's predicted to gain under 8 meV more (16 in r²SCAN, after its first step), so distances may be a few hundredths of an Å off its own minimum, or still the last one's. One k-point can split bonds that should be equal, by as much as 6% for a soft centre in a narrow gap, and so a splitting of that size doesn't show a real distortion. A guest's move off its site may be false too. Orbitals are Kohn–Sham ones at the supercell's one k-point, which misses the band edges, and count from that functional's own valence-band top with no correction for the cell's charge, so they aren't transition levels. The nearest atoms needn't all be bonded.", "host_band_edges_on_r²SCAN's_structure_with_the_mean_potentials_aligned": {"r²SCAN": {"valence_band_top_eV": 0.0, "conduction_band_bottom_eV": 4.33}, "HSE06": {"valence_band_top_eV": -0.72, "conduction_band_bottom_eV": 4.71}}, "host_static_permittivity_in_r²SCAN_principal_values": [34.2, 39.5, 39.5], "r²SCAN": {"moments_and_shares": "within VASP's atomic spheres", "nearest_atoms_of_the_replaced_atom_Å": {"O": [1.92, 1.92, 1.92, 2.06, 2.07, 2.07]}, "by_charge": {"+2": {"is_settled": false, "nearest_atoms_Å": {"O": [2.04, 2.04, 2.05, 2.07, 2.12, 2.84]}, "guest_off_its_site_Å": 0.15, "largest_move_of_a_host_atom_Å": 0.9, "the_cell's_moment_μB": 0, "highest_filled_orbital": {"eV": 0.26, "percent_on_the_guest": 0}, "lowest_empty_orbital": {"eV": 1.79, "percent_on_the_guest": 28}}, "+1": {"is_settled": false, "nearest_atoms_Å": {"O": [2.04, 2.04, 2.1, 2.1, 2.1, 2.15]}, "guest_off_its_site_Å": 0.12, "largest_move_of_a_host_atom_Å": 0.23, "percent_of_the_trapped_carrier_on_the_guest": 1}, "0": {"nearest_atoms_Å": {"O": [2.05, 2.06, 2.06, 2.12, 2.12, 2.12]}, "guest_off_its_site_Å": 0.03, "largest_move_of_a_host_atom_Å": 0.15, "the_cell's_moment_μB": 0, "highest_filled_orbital": {"eV": -0.04, "percent_on_the_guest": 0}, "lowest_empty_orbital": {"eV": 2.91, "percent_on_the_guest": 27}}, "-2": {"nearest_atoms_Å": {"O": [2.21, 2.21, 2.22, 2.32, 2.32, 2.33]}, "guest_off_its_site_Å": 0.11, "largest_move_of_a_host_atom_Å": 0.38, "the_cell's_moment_μB": 0, "highest_filled_orbital": {"eV": 1.6, "percent_on_the_guest": 20}, "lowest_empty_orbital": {"eV": 4.41, "percent_on_the_guest": 0}}}}, "HSE06": {"moments_and_shares": "Hirshfeld's and Voronoi's, in our DFT code", "nearest_atoms_of_the_replaced_atom_Å": {"O": [1.91, 1.91, 1.91, 2.06, 2.06, 2.07]}, "by_charge": {"+2": {"is_settled": false, "nearest_atoms_Å": {"O": [2.0, 2.02, 2.02, 2.05, 2.1, 2.95]}, "guest_off_its_site_Å": 0.21, "largest_move_of_a_host_atom_Å": 0.98, "the_cell's_moment_μB": 0, "highest_filled_orbital": {"eV": 0.28, "percent_on_the_guest": 0}, "lowest_empty_orbital": {"eV": 3.17, "percent_on_the_guest": 26}}, "0": {"nearest_atoms_Å": {"O": [2.03, 2.03, 2.03, 2.1, 2.1, 2.1]}, "guest_off_its_site_Å": 0.04, "largest_move_of_a_host_atom_Å": 0.13, "the_cell's_moment_μB": 0, "highest_filled_orbital": {"eV": -0.05, "percent_on_the_guest": 0}, "lowest_empty_orbital": {"eV": 4.23, "percent_on_the_guest": 23}}, "-2": {"nearest_atoms_Å": {"O": [2.21, 2.21, 2.21, 2.31, 2.31, 2.31]}, "guest_off_its_site_Å": 0.08, "largest_move_of_a_host_atom_Å": 0.37, "the_cell's_moment_μB": 0, "highest_filled_orbital": {"eV": 1.98, "percent_on_the_guest": 20}, "lowest_empty_orbital": {"eV": 5.57, "percent_on_the_guest": 0}}}}, "DD-RSH-CAM": {"moments_and_shares": "Hirshfeld's and Voronoi's, in our DFT code", "nearest_atoms_of_the_replaced_atom_Å": {"O": [1.9, 1.9, 1.91, 2.06, 2.06, 2.06]}, "by_charge": {"+2": {"is_settled": false, "nearest_atoms_Å": {"O": [1.98, 1.98, 2.01, 2.02, 2.06], "Li": [3.01]}, "guest_off_its_site_Å": 0.26, "largest_move_of_a_host_atom_Å": 1.08, "the_cell's_moment_μB": 0, "highest_filled_orbital": {"eV": 0.29, "percent_on_the_guest": 0}, "lowest_empty_orbital": {"eV": 4.65, "percent_on_the_guest": 28}}, "+1": {"is_settled": false, "nearest_atoms_Å": {"O": [2.01, 2.0, 2.03, 2.06, 2.06, 2.19]}, "guest_off_its_site_Å": 0.18, "largest_move_of_a_host_atom_Å": 0.24, "the_cell's_moment_μB": 1, "moment_on_the_guest_μB": 0.01, "highest_filled_orbital": {"eV": -0.03, "percent_on_the_guest": 0}, "lowest_empty_orbital": {"eV": 3.98, "percent_on_the_guest": 1}}, "0": {"is_settled": false, "nearest_atoms_Å": {"O": [2.02, 2.02, 2.02, 2.09, 2.09, 2.09]}, "guest_off_its_site_Å": 0.05, "largest_move_of_a_host_atom_Å": 0.12, "the_cell's_moment_μB": 0, "highest_filled_orbital": {"eV": -0.04, "percent_on_the_guest": 0}, "lowest_empty_orbital": {"eV": 5.56, "percent_on_the_guest": 23}}, "-2": {"is_settled": false, "nearest_atoms_Å": {"O": [2.2, 2.21, 2.21, 2.31, 2.31, 2.31]}, "guest_off_its_site_Å": 0.06, "largest_move_of_a_host_atom_Å": 0.37, "the_cell's_moment_μB": 0, "highest_filled_orbital": {"eV": 2.27, "percent_on_the_guest": 22}, "lowest_empty_orbital": {"eV": 6.7, "percent_on_the_guest": 0}}}}}, "structure": {"host": {"relaxed_in": "r²SCAN", "relaxed_by": "our DFT code", "cell": {"a": 5.137, "c": 13.801}, "sites": [["Li", "6a", 0, 0, 0], ["Ta", "6a", 0, 0, 0.2171], ["O", "18b", 0.0471, 0.3436, 0.286]], "starting_structure": "a measured one from the Crystallography Open Database"}, "defect_in_r²SCAN": {"supercell_vectors_Å": [[5.137, -8.898, 0.0], [-5.137, -8.898, 0.0], [-5.137, -2.966, -9.201]], "the_16_nearest_atoms_from_the_guest_by_charge_Å": {"+2, not settled": [["O", -0.85, 1.47, 1.12], ["O", 0.8, 1.33, -1.32], ["O", 1.72, -0.24, 1.1], ["O", 0.65, -1.58, -1.18], ["O", -1.67, -0.01, -1.31], ["O", -1.02, -2.0, 1.74], ["Li", -0.06, 2.98, -0.57], ["Li", 2.54, -1.65, -0.56], ["Li", -0.11, -0.06, -3.08], ["Li", -2.73, -1.59, -1.11], ["Li", 2.54, 1.44, 1.74], ["O", 1.47, 3.02, 1.06], ["Li", -2.67, 1.48, 1.77], ["O", -3.49, -0.22, 0.96], ["Ta", 2.53, 1.41, -2.2], ["O", 3.44, 0.07, -1.19]], "+1, not settled": [["O", 1.72, -0.21, 1.08], ["O", -0.78, 1.54, 1.09], ["O", 0.85, 1.37, -1.33], ["O", -1.67, 0.02, -1.27], ["O", 0.71, -1.5, -1.3], ["O", -0.93, -1.55, 1.18], ["Li", -0.04, -0.07, -3.02], ["Li", -0.05, 3.01, -0.58], ["Li", 2.58, -1.56, -0.58], ["Li", -2.73, -1.58, -0.76], ["Li", 2.55, 1.46, 1.74], ["Li", -2.63, 1.42, 1.72], ["O", 1.53, 3.09, 1.06], ["Li", 0.04, -3.16, 1.76], ["O", -3.51, -0.29, 1.06], ["O", 1.9, -2.97, 1.05]], "0": [["O", 1.78, -0.15, 1.01], ["O", -1.03, -1.47, 1.0], ["O", -0.76, 1.63, 1.0], ["O", -1.62, 0.09, -1.37], ["O", 0.89, 1.36, -1.37], ["O", 0.74, -1.45, -1.36], ["Li", 0.0, 0.01, -3.0], ["Li", -2.58, -1.52, -0.65], ["Li", 2.61, -1.48, -0.65], ["Li", -0.02, 3.01, -0.64], ["Li", 0.01, -3.0, 1.66], ["Li", 2.59, 1.51, 1.67], ["Li", -2.6, 1.51, 1.68], ["O", 1.92, -2.9, 0.99], ["O", 1.56, 3.11, 0.99], ["O", -3.48, -0.2, 1.0]], "-2": [["O", -0.88, 1.81, 0.91], ["O", 2.01, -0.16, 0.9], ["O", -1.15, -1.67, 0.89], ["O", 0.91, 1.43, -1.59], ["O", -1.7, 0.07, -1.59], ["O", 0.79, -1.51, -1.58], ["Li", 0.0, 0.0, -3.0], ["Li", -2.55, -1.51, -0.77], ["Li", -0.03, 2.97, -0.77], ["Li", 2.59, -1.46, -0.77], ["Li", 0.01, -3.03, 1.53], ["Li", 2.62, 1.53, 1.54], ["Li", -2.63, 1.5, 1.54], ["O", 1.55, 3.1, 0.84], ["O", 1.91, -2.9, 0.84], ["O", -3.47, -0.21, 0.85]]}}}, "notes": {"on all the methods": ["Charges from +2 to −2 were calculated, in a supercell of 80 atoms whose images lie 10.3 Å apart. There, at one mean-value k-point, away from Γ, VASP relaxed 52 defect structures with PBEsol, and then, with r²SCAN, the best at each charge that the defect held. A relaxation stops, often at its first step in the second functional, once it is predicted to gain under 4 meV more in the first or 8 meV in the second (16 after its first step), and that gain is counted. One that runs out of steps may have up to 50 meV left. The size correction (after Kumagai and Oba) uses a static permittivity of 34 to 39 by axis. Of the structures in PBEsol, 24 began from random distortions, at charges of +2, 0, −1 and −2, and eleven of these came to no usable end. Where PBEsol left other forms near the best there, the lowest few were relaxed in r²SCAN too. That stage found no clearly lower state that is counted. Since the first supercell's size can decide between close structures, one more of them, at a charge of +2, was relaxed in r²SCAN in a larger one too. So was one that came of relaxing a winner's structure at a nearby charge in the first supercell, at a charge of 0. For the charge +2 such a structure lies 0.11 eV (2% of HSE06's gap) below the earlier choice there, and 0.05 eV below it in the first supercell. It takes that one's place in both cells. A structure that was replaced didn't go on to the hybrids, in which it could be the lower.", "Spin–orbit coupling is left out, and could move a level in the 6p shell of Bi by half an eV or more, though hardly one in its 6s shell.", "An electron that might trap itself beside it wasn't sought.", "This Bi has no valence electron left to give once the defect's charge is 0, so at +2 the further holes are on the host's atoms.", "Only the nearest neighbours are listed, so longer bonds may be left out.", "Every value leaves out spin–orbit coupling, which in r²SCAN narrows the host's gap by 0.12 eV (3%).", "The host was relaxed with its symmetry kept. On a coarser k-mesh that both codes took, VASP's gap with the supercell's PAW files differs from our DFT code's in HSE06 by −0.098 eV (−1.8%), and in DD-RSH-CAM by −0.198 eV (−3.0%). The conduction-band bottom is set by our DFT code's gap, so depths below it from VASP's cells would change by as much against VASP's own.", "DD-RSH-CAM's share of exact exchange comes from the electronic permittivity in r²SCAN, and wasn't made self-consistent. Fitted to the screening in the random-phase approximation on r²SCAN's bands, its inverse range is 1.42 Å⁻¹.", "The search can still miss a lower structure. In 91 settled defects of a random sample, twelve further random starting structures at each charge that they held lowered the least energy at some Fermi level by over 0.1 eV in 11, in r²SCAN's first supercell. The median of those falls was 0.4 eV (17% of the gap), and the largest 1.9 eV. Counting unstable charges too, 27 of 424 states fell by over 0.1 eV. This record's values include no such further random structures.", "To scale any error here, 0.1 eV is 1.8% of this crystal's gap in HSE06. The tests and other runs of ours that the methods' notes cite mostly used earlier builds of the programs."], "on r²SCAN": ["Aligned by the mean electrostatic potential, HSE06's valence-band top lies 0.72 eV below r²SCAN's, and its conduction-band bottom 0.38 eV above r²SCAN's, whose gap is 4.33 eV with the supercell's settings. Unless it is said below, a deep level stays put while those edges move, so its depth changes by that edge's shift.", "With r²SCAN, VASP also relaxed the states that are stable or nearly so in a larger supercell, of 190 atoms whose images lie 13.7 Å apart, and corrected them likewise. That changed their energies by −0.06 eV at +2, 0.00 eV at +1 with the hole trapped, −0.03 eV at 0, −0.07 eV at −1 and −0.08 eV at −2. The results include those changes, while the structures and the relaxation that follows a capture are the first cell's. Any other charge takes the change of the nearest one that was repeated without a trapped carrier, or of that one's earlier structure where the larger cell chose another. Counting from the valence-band top, and with the structures that the larger cell chose, the first cell alone gave (+2/+1) unsettled at 0.23 eV; (+1/0) at 0.79 eV; (0/−2) at 2.95 eV. Not all of that is settled.", "The level (0/−2) takes more than one electron at once (negative U), and there the charge −1 lies 0.14 eV higher.", "At a charge of 0, it has 6 O at 2.05 to 2.12 Å, where Ta had 6 O at 1.91 to 2.07 Å. At a charge of +2, it has 5 O at 2.04 to 2.12 Å, where Ta had 6 O at 1.91 to 2.07 Å (of which 1 O is now 2.84 Å away), and one O atom has moved 0.9 Å away from the defect's site, and two O have formed a bond of 1.52 Å. At a charge of −2, it has 6 O at 2.21 to 2.33 Å, where Ta had 6 O at 1.91 to 2.07 Å. At a charge of +1 the defect has the localised hole. 76% of its orbital is on one O. The O's 2 bonds to Li, of 1.96 to 2.26 Å, lengthen by between 0.01 and 0.38 Å, its bond to Ta, of 2.03 Å, lengthens by 0.16 Å, and its bond to Bi, of 2.06 Å, lengthens by 0.10 Å. The O moves 0.22 Å relative to those neighbours.", "Of that relaxation, 0.32 eV is the correction for the cell's size, mostly for the ions' polarisation beyond it. The motion and its forces are only those within the cell. By the forces that set off that motion, the phonons' mean energy is 80 meV, and so the Huang–Rhys factor is 11. That makes the band 0.62 eV wide at half its height in the cold, and 0.65 eV at 300 K. The two states' parabolas cross 1.1 eV up, which is the classical barrier to capture without light. Any error in HSE06's gap passes into these energies. That isn't among the levels above, since the state at a charge of −1 misses being stable by 0.14 eV where it comes nearest. In that state, with one unpaired electron and 81% of the atoms' spin on one Bi and six O, it has 6 O at 2.14 to 2.24 Å, where Ta had 6 O at 1.91 to 2.07 Å. Stiff modes rule the phonons' mean energy, so the Huang–Rhys factor is a lower bound. The hole is taken from its band's edge, though by this method it first traps itself in this crystal, by 0.79 eV, which would lower the zero-phonon line by as much. In our tests of an earlier version of this method in GaN, emission peaks were 0.15 to 0.9 eV too low, or 4 to 26% of its gap.", "At a charge of +2, some of the holes are in a bond between the host's own O atoms. In r²SCAN the lowest such bond that we found in the perfect crystal, calculated likewise, has its own level (+2/0) 0.78 eV above the valence-band top. The defect's state in r²SCAN lies 0.51 eV higher than it would with such holes in such bonds far away, so they are taken as the host's, and that method counts no charge from +2 up. A hole traps itself beside it by 0.76 eV, and in the perfect crystal by 0.79 eV, so the defect hardly binds it, and the energy and levels at a charge of +1 aren't counted. Whether a charge more positive than 0 is stable isn't known, since that turns on an energy that this method can't give.", "These numbers aren't settled, and are only for information. With the Fermi level at the valence-band top, the formation energy came out at 0.44 eV at a charge of +2 and 0.73 eV at +1. A localised carrier's energy is from an orbital of the distorted cell without it, and moves with its band edge from r²SCAN to HSE06. Counted from the valence-band top, the runs put the level (+2/+1) at 0.29 eV and the level (+1/0) at 0.76 eV.", "O₂ is taken as no richer than at 1000 K and 1 bar, and all else is at 0 K. With the Fermi level less than 1.76 eV below the conduction-band bottom its energy is below zero, so it would form until it had pushed the Fermi level back.", "In such a compound of Ta, HSE06's gap may be too wide as well as too narrow, and the levels' depths err with it. The edges' error also passes into the formation energies of charged states, and of those with a shallow or localised carrier.", "The chemical potentials rest on energies at 0 K in r²SCAN, by our DFT code, of the elements, the host and any competing phases, each relaxed within its symmetry and searched for lower magnetic states in small cells. Those phases were picked from lists of known and predicted crystals by earlier calculations and learned potentials' estimates, so one may have been missed. Unmeasured cells that seem to be only the host with a little of the guest weren't counted.", "The potentials depend on a compound of which our lists have no measured structure. If it isn't really so stable, the defect would usually cost less.", "Between the charges +2 and 0 this Bi's Bader charge changes by only 0.12 e, so the carriers that make that difference probably lie mostly on the host's atoms."], "on HSE06": ["Our DFT code then relaxed the perfect cell and six of the defect's structures in HSE06, on the same lattice. The perfect cell's atoms moved by up to 0.02 Å, which gained 0.08 eV, and the defect's structures were given the same moves beforehand. The valence-band top and the gap of 5.43 eV are HSE06's by our DFT code for the crystal's own cell, whose atoms were relaxed likewise, but on a k-mesh and with its symmetry kept. That narrowed the gap by 0.01 eV.", "The study in r²SCAN has these doubts. At a charge of +2, some of the holes are in a bond between the host's own O atoms. In r²SCAN the lowest such bond that we found in the perfect crystal, calculated likewise, has its own level (+2/0) 0.78 eV above the valence-band top. The defect's state in r²SCAN lies 0.51 eV higher than it would with such holes in such bonds far away, so they are taken as the host's, and that method counts no charge from +2 up. A hole traps itself beside it by 0.76 eV, and in the perfect crystal by 0.79 eV, so the defect hardly binds it, and the energy and levels at a charge of +1 aren't counted. Whether a charge more positive than 0 is stable isn't known, since that turns on an energy that this method can't give. The hybrid started only from its structures, so a level beside a charge of +1 isn't settled here either.", "At a charge of +2, some of the holes are in a bond between the host's own O atoms. In HSE06 the lowest such bond that we found in the perfect crystal, calculated likewise, has its own level (+2/0) 0.88 eV above the valence-band top. The defect's state in HSE06 lies 0.37 eV higher than it would with such holes in such bonds far away, so they are taken as the host's, and that method counts no charge from +2 up. Whether a charge more positive than 0 is stable isn't known.", "At each structure's end our DFT code searched for a lower electronic state, with the net spin free. The atoms were held in that search, so it can miss a state that is lower only once they have moved. For the states that count it found none more than 0.03 eV lower.", "With r²SCAN, VASP also relaxed the states that are stable or nearly so in a larger supercell, of 190 atoms whose images lie 13.7 Å apart, and corrected them likewise. That changed their energies by −0.06 eV at +2, 0.00 eV at +1, −0.03 eV at 0, −0.07 eV at −1 and −0.08 eV at −2. HSE06 wasn't run in that cell, and its energies at those charges are given the same changes. Any other charge takes the change of the nearest one that was repeated without a trapped carrier, or of that one's earlier structure where the larger cell chose another. Where its own hole is spread and not trapped, that state takes the change of the one without it.", "As the Fermi level rises through the gap, the defect's charge seems to go from +2 to 0, then −2. (+2/0) isn't settled, and came out 0.70 eV above the valence-band top and 4.73 eV below the conduction-band bottom. It takes more than one electron at once (negative U), and there the charge +1 lies 0.12 eV higher. (0/−2) lies 3.03 eV above the valence-band top and 2.40 eV below the conduction-band bottom. It takes more than one electron at once (negative U), and there the charge −1 lies 0.23 eV higher.", "Counting from the valence-band top, the study from r²SCAN's energies, in HSE06's gap of 5.44 eV on r²SCAN's structure, has (+2/+1) unsettled at 0.29 eV; (+1/0) at 0.76 eV; (0/−2) at 2.93 eV. That study's energy at a charge of +1 isn't plain r²SCAN's, whose self-interaction tends to spread a carrier. The trapped hole's energy is taken from its orbital, as calculated in the same structure without that carrier. Not all of that study's levels are settled.", "At a charge of 0, it has 6 O at 2.03 to 2.10 Å, where Ta had 6 O at 1.90 to 2.07 Å. At a charge of +2, it has 5 O at 2.00 to 2.10 Å, where Ta had 6 O at 1.90 to 2.07 Å (of which 1 O is now 2.95 Å away), and one O atom has moved 1.0 Å away from the defect's site, and two O have formed a bond of 1.48 Å. At a charge of −2, it has 6 O at 2.21 to 2.31 Å, where Ta had 6 O at 1.90 to 2.07 Å.", "The defect's own relaxation in HSE06 gained 0.10 eV at +2, 0.05 eV at +1, 0.02 eV at 0, 0.02 eV at −1 and 0.02 eV at −2. With self-interaction taken out, the study in r²SCAN traps a hole 0.76 eV from the valence-band top, at a charge of +1. Methods can differ by half an eV or more on such a carrier, even on one structure.", "The following capture's numbers are only for information, and aren't settled, since one of its two states isn't counted as stable. At a charge of −2 the defect can capture a hole from the valence-band top, which frees 2.80 eV. The atoms then move, by 1.4 amu^½ Å in mass-weighted distance, and give 0.93 eV to phonons, so the emission peaks at 1.87 eV. Of that relaxation, 0.34 eV is the correction for the cell's size, mostly for the ions' polarisation beyond it. The motion and its forces are only those within the cell. By the forces that set off that motion, the phonons' mean energy is 81 meV, and so the Huang–Rhys factor is 11. That makes the band 0.65 eV wide at half its height in the cold, and 0.68 eV at 300 K. The two states' parabolas cross 0.94 eV up, which is the classical barrier to capture without light. Any error in HSE06's gap passes into these energies. This capture is at the level (−1/−2), 2.80 eV above the valence-band top and 2.63 eV below the conduction-band bottom. That isn't among the levels above, since the state at a charge of −1 misses being stable by 0.23 eV where it comes nearest. In that state, with one unpaired electron and 60% of the atoms' spin on one Bi and three O, it has 6 O at 2.12 to 2.22 Å, where Ta had 6 O at 1.90 to 2.07 Å.", "In such a compound of Ta, HSE06's gap may be too wide as well as too narrow, and the levels' depths err with it."], "on DD-RSH-CAM": ["Our DFT code then relaxed the perfect cell and six of the defect's structures in DD-RSH-CAM, on the same lattice. The perfect cell's atoms moved by up to 0.04 Å, which gained 0.30 eV, and the defect's structures were given the same moves beforehand. The valence-band top and the gap of 6.54 eV are DD-RSH-CAM's by our DFT code for the crystal's own cell, whose atoms were relaxed likewise, but on a k-mesh and with its symmetry kept. That narrowed the gap by 0.01 eV. DD-RSH-CAM's share of exact exchange falls from 100% at short range to 22% at long range, which is the inverse of the crystal's electronic permittivity, and is half way between at 0.3 Å. Where a band edge is made of d levels whose shell isn't full, DD-RSH-CAM's gap can be far too wide: by 1 to 3 eV in the monoxides from MnO to NiO (Liu et al., 2020, J. Phys.: Condens. Matter 32, 015502). In our tests it is 0.7 eV too wide in TiO₂, whose shell is empty, and in LiCoO₂, whose cobalt has no moment, it is 6.5 eV where HSE06 gives 4.2.", "The study in r²SCAN has these doubts. At a charge of +2, some of the holes are in a bond between the host's own O atoms. In r²SCAN the lowest such bond that we found in the perfect crystal, calculated likewise, has its own level (+2/0) 0.78 eV above the valence-band top. The defect's state in r²SCAN lies 0.51 eV higher than it would with such holes in such bonds far away, so they are taken as the host's, and that method counts no charge from +2 up. A hole traps itself beside it by 0.76 eV, and in the perfect crystal by 0.79 eV, so the defect hardly binds it, and the energy and levels at a charge of +1 aren't counted. Whether a charge more positive than 0 is stable isn't known, since that turns on an energy that this method can't give. The hybrid started only from its structures, so a level beside a charge of +1 isn't settled here either.", "At a charge of +2, some of the holes are in a bond between the host's own O atoms. In DD-RSH-CAM the lowest such bond that we found in the perfect crystal, calculated likewise, has its own level (+2/0) 1.66 eV above the valence-band top. The defect's state in DD-RSH-CAM lies 0.26 eV higher than it would with such holes in such bonds far away, so they are taken as the host's, and that method counts no charge from +2 up. Whether a charge more positive than +1 is stable isn't known.", "At each structure's end our DFT code searched for a lower electronic state, with the net spin free. The atoms were held in that search, so it can miss a state that is lower only once they have moved. For the states that count it found none more than 0.03 eV lower.", "With r²SCAN, VASP also relaxed the states that are stable or nearly so in a larger supercell, of 190 atoms whose images lie 13.7 Å apart, and corrected them likewise. That changed their energies by −0.06 eV at +2, 0.00 eV at +1, −0.03 eV at 0, −0.07 eV at −1 and −0.08 eV at −2. DD-RSH-CAM wasn't run in that cell, and its energies at those charges are given the same changes. Any other charge takes the change of the nearest one that was repeated without a trapped carrier, or of that one's earlier structure where the larger cell chose another. Where its own hole is spread and not trapped, that state takes the change of the one without it.", "As the Fermi level rises through the gap, the defect's charge seems to go from +2 to +1, then 0, then −2. (+2/+1) isn't settled, and came out 1.46 eV above the valence-band top and 5.08 eV below the conduction-band bottom. (+1/0) isn't settled, and came out 1.59 eV above the valence-band top and 4.95 eV below the conduction-band bottom. (0/−2) lies 3.86 eV above the valence-band top and 2.68 eV below the conduction-band bottom. It takes more than one electron at once (negative U), and there the charge −1 lies 0.28 eV higher.", "Counting from the valence-band top, the study from r²SCAN's energies, in HSE06's gap of 5.4 eV, has (+2/+1) unsettled at 0.29 eV; (+1/0) at 0.76 eV; (0/−2) at 2.93 eV. That puts (+1/0) 4.68 eV and (0/−2) 2.51 eV below HSE06's conduction-band bottom. That study's energy at a charge of +1 isn't plain r²SCAN's, whose self-interaction tends to spread a carrier. The trapped hole's energy is taken from its orbital, as calculated in the same structure without that carrier. Not all of that study's levels are settled.", "At a charge of 0, it has 6 O at 2.02 to 2.09 Å, where Ta had 6 O at 1.90 to 2.07 Å. At a charge of +1, with one unpaired electron and 86% of the atoms' spin on one O, it has 6 O at 2.00 to 2.19 Å, where Ta had 6 O at 1.90 to 2.07 Å. At a charge of +2, it has 5 O at 1.98 to 2.06 Å, where Ta had 6 O at 1.90 to 2.07 Å (of which 1 O is now 3.10 Å away), and lies 0.3 Å off the site, and one O atom has moved 1.1 Å away from the defect's site, and two O have formed a bond of 1.45 Å. At a charge of −2, it has 6 O at 2.20 to 2.31 Å, where Ta had 6 O at 1.90 to 2.07 Å.", "The defect's own relaxation in DD-RSH-CAM gained 0.22 eV at +2, 0.10 eV at +1, 0.05 eV at 0, 0.03 eV at −1 and 0.04 eV at −2. With self-interaction taken out, the study in r²SCAN traps a hole 0.76 eV from the valence-band top, at a charge of +1. Methods can differ by half an eV or more on such a carrier, even on one structure.", "The following capture's numbers are only for information, and aren't settled, since one of its two states isn't counted as stable. At a charge of −2 the defect can capture a hole from the valence-band top, which frees 3.57 eV. The atoms then move, by 1.4 amu^½ Å in mass-weighted distance, and give 1.02 eV to phonons, so the emission peaks at 2.55 eV. Of that relaxation, 0.34 eV is the correction for the cell's size, mostly for the ions' polarisation beyond it. The motion and its forces are only those within the cell. By the forces that set off that motion, the phonons' mean energy is 84 meV, and so the Huang–Rhys factor is 12. That makes the band 0.69 eV wide at half its height in the cold, and 0.72 eV at 300 K. The two states' parabolas cross 1.6 eV up, which is the classical barrier to capture without light. Any error in DD-RSH-CAM's gap passes into these energies. This capture is at the level (−1/−2), 3.57 eV above the valence-band top and 2.97 eV below the conduction-band bottom. That isn't among the levels above, since the state at a charge of −1 misses being stable by 0.28 eV where it comes nearest. In that state, with one unpaired electron and 63% of the atoms' spin on one Bi and three O, it has 6 O at 2.11 to 2.21 Å, where Ta had 6 O at 1.90 to 2.07 Å.", "The search can miss holes that are trapped on separate anions, and the hybrid was given a further start for them only where its notes say so, on one choice of atoms. So a state with several holes may lie lower than any here, by some tenths of an eV or more, which would move or add levels on the valence band's side."]}, "run_times": ["HSE06 single point, with a search for lower states, in our DFT code, 2 runs (80 atoms): 482 to 1,074 s each on 8 vCPUs (AMD EPYC, Intel Xeon).", "HSE06 relaxation, with a search for lower states, in our DFT code, 7 runs (80 atoms): 239 to 3,573 s each on 8 vCPUs (AMD EPYC, Intel Xeon).", "HSE06 band edges of the host in our DFT code (10 atoms): 16 s on 16 vCPUs (AMD EPYC).", "HSE06 relaxation of the host's own cell in our DFT code (10 atoms): 72 s on 8 vCPUs (Intel Xeon).", "HSE06 band edges of the host in our DFT code (10 atoms): 183 s on 8 vCPUs (Intel Xeon).", "DD-RSH-CAM single point, with a search for lower states, in our DFT code, 2 runs (80 atoms): 613 to 775 s each on 8 vCPUs (AMD EPYC, Intel Xeon).", "DD-RSH-CAM relaxation, with a search for lower states, in our DFT code, 7 runs (80 atoms): 610 to 3,400 s each on 8 vCPUs (AMD EPYC, Intel Xeon).", "DD-RSH-CAM band edges of the host in our DFT code (10 atoms): 32 s on 16 vCPUs (AMD EPYC).", "DD-RSH-CAM relaxation of the host's own cell in our DFT code (10 atoms): 115 s on 8 vCPUs (AMD EPYC).", "DD-RSH-CAM band edges of the host in our DFT code (10 atoms): 120 s on 8 vCPUs (AMD EPYC).", "HSE06 single point of a reference in our DFT code, 2 runs (1 to 2 atoms): 27 to 30 s each on 8 vCPUs (AMD EPYC).", "r²SCAN single point, with a search for lower states, in our DFT code, 5 runs (80 atoms): 76 to 188 s each on 8 vCPUs (AMD EPYC, Intel Xeon).", "r²SCAN single point of a reference in our DFT code, 2 runs (1 to 2 atoms): 4 to 5 s each on 8 vCPUs (AMD EPYC).", "G₀W₀ of the host in our DFT code (10 atoms): 7 s on 16 vCPUs (AMD EPYC).", "G₀W₀ of a doped supercell in our DFT code, 2 runs (80 atoms): 63 to 64 s each on 16 vCPUs (AMD EPYC)."]}